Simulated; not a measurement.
{"formula": "TiNi15Sb4", "space_group": "P4/mmm", "property": "Bader charges", "method": {"name": "r²SCAN, with Bader's analysis of the density", "program": "our DFT code", "known_error": "In our tests on over 100 crystals, our DFT code's and VASP's mean charges of an element differed by 0.01 e in the median, and by about 0.3 e at most, in perchlorates, where our DFT code's match a calculation with all the electrons."}, "notes": ["Sites are numbered by element in the order of the structure's list, and are given only where an element's atoms differ by 0.05 e or more.", "A Bader charge is not an oxidation state: in a salt it's usually smaller, and in an alloy it also counts how the atoms share the space.", "Our own script averages the atoms' charges, and gives any maximum of the density on a bond between two like atoms of a non-metal or metalloid to those atoms.", "Electrons between the atoms, as in an electride, count as an atom's unless the density has a maximum there.", "The values leave out spin–orbit coupling."], "caution": "The crystal's structure or ground state is in some doubt; see the notes after the results.", "structure": {"cell": {"a": 3.675, "c": 18.28}, "sites": [["Ti", "1a", 0, 0, 0], ["Ni", "1c", 0.5, 0.5, 0], ["Ni", "2e", 0, 0.5, 0.5], ["Ni", "2h", 0.5, 0.5, 0.1963], ["Ni", "2h", 0.5, 0.5, 0.3984], ["Ni", "4i", 0, 0.5, 0.094], ["Ni", "4i", 0, 0.5, 0.297], ["Sb", "2g", 0, 0, 0.1957], ["Sb", "2g", 0, 0, 0.3985]], "relaxed_in": "r²SCAN", "starting_structure": "a calculated one from the Alexandria database"}, "values": {"mean_charges_e": {"Ti": 1.46, "Ni": -0.18, "Sb": 0.3}, "charges_of_unlike_sites_e": {"Ni1": -0.4, "Ni2": -0.1, "Ni3": -0.12, "Ni4": -0.11, "Ni5": -0.3, "Ni6": -0.1}, "mean_basin_volumes_Å3": {"Ti": 9.0, "Ni": 11.5, "Sb": 16.2}}, "ground_state": {"method": "r²SCAN", "program": "our DFT code", "energy_above_hull_meV_per_atom": 35, "magnetic_order": "ferromagnetic", "kind_of_order_is_decided_in_this_method": false}, "notes_on_the_results": {"notes": ["The remaining notes are on the crystal's structure and ground state.", "The magnetic order is undecided, since the lowest states are too close to rank with confidence. DFT often gives a metal weak moments that the real one lacks, so this one's may not be real."]}, "run_times": {"this_property": ["Our DFT code, r²SCAN single point with Bader charges (20 atoms, 900 k-points, spin-polarised): 9.8 min on 16 vCPUs (Intel Xeon)."]}}